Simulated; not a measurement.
{"formula": "Cs2ZrSe3", "space_group": "Cmcm", "property": "Seebeck coefficient against doping and temperature", "of": {"carriers": "electrons"}, "method": {"name": "Boltzmann equation at a constant relaxation time, on HSE06's bands with spin–orbit coupling, as our own script fitted them to its levels and r²SCAN's", "program": "The DFT code and BoltzTraP2 26.3.1", "known_error": "In our only tests with gaps over 1 eV in r²SCAN, on three oxides and TiCoSb, whose gaps reach 2.2 eV, it fell short of all 14 measured coefficients, typically by a third."}, "notes": ["BoltzTraP2 interpolated the bands from 174 k-points that symmetry leaves distinct, and misses further points near the edges by about 1 meV.", "Each mass is that of one parabolic band with as many electrons and the same conductivity or Seebeck coefficient.", "While one sign of carrier conducts, the coefficient depends on how the relaxation time changes with energy, and not on its length. The second set of values has scattering in proportion to the density of states, which in doped crystals missed measurements by more, nearly always falling short, and sometimes had the wrong sign.", "The highest power factor is sought among the dopings of 10¹⁷ to 10²¹ per cm³ that give the coefficient the carriers' own sign, and leave the Fermi level within 0.5 eV of the gap.", "Doping only moves the Fermi level in the static crystal's bands, which is crude at 10²¹ per cm³. Phonon drag and polarons are left out, and whether the crystal can be so doped or so heated isn't calculated.", "The remaining notes are on the crystal's structure and ground state.", "The gap in r²SCAN+rVV10 is typically 20 to 30% too narrow, by our tests."], "caution": "Some of these results are doubtful; see the notes after them.", "structure": {"cell": {"a": 13.004, "b": 9.535, "c": 7.125}, "sites": [["Cs", "8g", 0.1539, 0.1642, 0.25], ["Zr", "4c", 0, 0.5821, 0.25], ["Se", "4c", 0, 0.8426, 0.25], ["Se", "8e", 0.3612, 0, 0]], "relaxed_in": "r²SCAN+rVV10", "starting_structure": "a calculated one from the Materials Project"}, "values": {"net_doping_per_cm3": [1e+18, 1e+19, 1e+20, 1e+21], "seebeck_coefficient_microvolt_per_K": {"300 K": [-558, -362, -186, -23], "600 K": [-641, -443, -247, -46], "900 K": [-670, -471, -272, -64]}, "seebeck_coefficient_with_scattering_by_density_of_states_microvolt_per_K": {"300 K": [-478, -284, -126, -40], "600 K": [-614, -418, -235, -67], "900 K": [-671, -473, -279, -83]}, "seebeck_coefficient_by_axis_microvolt_per_K": {"a": {"300 K": [-493, -295, -106, 25], "600 K": [-555, -356, -158, 28], "900 K": [-585, -387, -187, 14]}, "b": {"300 K": [-497, -300, -109, 27], "600 K": [-557, -358, -159, 30], "900 K": [-586, -388, -187, 15]}, "c": {"300 K": [-566, -370, -193, -23], "600 K": [-647, -448, -252, -47], "900 K": [-673, -475, -276, -65]}}, "conductivity_over_relaxation_time_1e18_per_ohm_m_s": {"300 K": [0.041, 0.41, 3.9, 31], "600 K": [0.036, 0.36, 3.5, 30], "900 K": [0.034, 0.34, 3.3, 28]}, "conductivity_over_relaxation_time_by_axis_1e18_per_ohm_m_s": {"a": {"300 K": [0.0096, 0.093, 0.68, 0.7], "600 K": [0.0045, 0.044, 0.36, 0.71], "900 K": [0.0028, 0.027, 0.24, 0.68]}, "b": {"300 K": [0.0037, 0.036, 0.27, 0.28], "600 K": [0.0018, 0.018, 0.15, 0.28], "900 K": [0.0011, 0.011, 0.096, 0.27]}, "c": {"300 K": [0.11, 1.1, 11, 92], "600 K": [0.1, 1.0, 10, 88], "900 K": [0.097, 0.97, 9.6, 83]}}, "fermi_level_above_the_conduction_band_bottom_eV": {"300 K": [-0.1, -0.04, 0.04, 0.21], "600 K": [-0.26, -0.14, -0.01, 0.22], "900 K": [-0.43, -0.25, -0.07, 0.23]}, "conductivity_mass_in_electron_masses": {"300 K": [0.69, 0.7, 0.73, 0.91], "600 K": [0.78, 0.78, 0.79, 0.95], "900 K": [0.84, 0.84, 0.85, 1.0]}, "seebeck_mass_in_electron_masses": {"300 K": [1.6, 1.7, 1.8, 0.76], "600 K": [1.6, 1.6, 1.5, 0.78], "900 K": [1.3, 1.3, 1.3, 0.73]}, "highest_power_factor_over_relaxation_time_1e10_W_per_m_K2_s": {"300 K": 15, "600 K": 25, "900 K": 30}, "doping_at_that_power_factor_per_cm3": {"300 K": 2e+20, "600 K": 2e+20, "900 K": 3e+20}, "seebeck_coefficient_at_that_power_factor_microvolt_per_K": {"300 K": -138, "600 K": -176, "900 K": -185}, "gap_of_these_bands_eV": 2.12}, "ground_state": {"method": "r²SCAN+rVV10", "program": "dft", "energy_above_hull_meV_per_atom": 0, "magnetic_order": "none"}, "notes_on_the_results": {"notes": ["The bands are r²SCAN's, corrected by a fit to HSE06's own levels at 35 k-points. Near the edges the fit misses a point that is left out of it by about 1 meV, on average.", "The bands have a gap of 2.12 eV, against a gap of 1.67 eV in r²SCAN with spin–orbit coupling.", "Within 0.3 eV of their bottom, the conduction bands have minima at the zone-boundary point k = (1, 0, 0) (one valley). Here k is in the reciprocal axes of the conventional cell. Valleys with a barrier of under 15 meV between them count as one.", "The values without an axis are for grains of all orientations side by side. It can conduct under 5% as well along a and along b as it does at best, so the coefficient there is of little use."]}, "run_times": {"this_property": ["r²SCAN single point, 2 runs (12 atoms): 5 s (24 k-points) and 11 s (90 k-points) on 4 vCPUs (AMD EPYC).", "r²SCAN single point with band energies, 2 runs (12 atoms, 24 k-points): 7 s (bands at 4 k-points) and 42 s (bands at 58 k-points) on 4 vCPUs.", "r²SCAN+SOC single point with band energies, 5 runs (12 atoms, 24 k-points): from 11 s (bands at 5 k-points) to 93 s (bands at 59 k-points) on 16 vCPUs, summing to 3.9 min.", "Gaussian-process model of a hybrid's correction to the bands, 3 runs: 1 to 2 s each on 4 vCPUs (AMD EPYC), summing to 5 s.", "HSE06+SOC single point with band energies, 2 runs (12 atoms, 8 k-points, light settings): 2.9 min (bands at 12 k-points) and 3.6 min (bands at 18 k-points) on 32 vCPUs (Intel Xeon).", "BoltzTraP2, band interpolation and Boltzmann transport (12 atoms, 9 bands, 174 irreducible k-points): 3 s on 4 vCPUs (AMD EPYC).", "BoltzTraP2, band interpolation and search for valleys (12 atoms, 9 bands, 174 irreducible k-points): 2 s on 4 vCPUs (AMD EPYC).", "Together these used 4.6 vCPU-hours."]}}